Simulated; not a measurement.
{"formula": "BaZn3ScGaO7", "space_group": "P6_3mc", "property": "quasiparticle band gap", "method": {"name": "G₀W₀ from r²SCAN with the DFT code's correction for the incomplete basis and the self-energy's off-diagonal terms, without phonons or spin–orbit coupling, but for the values that name the coupling", "program": "The DFT code, with the basis correction and the off-diagonal terms from", "known_error": "In our tests on 8 compounds of Zn, G₀W₀ from r²SCAN with the basis correction and the self-energy's diagonal alone missed 4 measured band gaps by 0.3 eV on average (by 11% in the median) and by 0.6 at worst, and was too wide in 3 and too narrow in 1. It lay from 0.13 eV below to 1.20 eV above the 4 measured optical gaps, which excitons can lower, and differed from them by 18% in the median. Spin–orbit coupling was included in those tests. This record also has the off-diagonal terms, which usually narrow the gaps of Zn's oxides. With them and with spin–orbit coupling, in 3 compounds of Zn, G₀W₀ from r²SCAN missed 3 measured band gaps by 0.2 eV on average (by 9% in the median) and by 0.3 at worst, and was too wide in 2 and too narrow in 1."}, "notes": ["For the gap with spin–orbit coupling, each band edge is moved as the coupling moves it in r²SCAN.", "Excitons absorb light below this gap: by some tens of meV in a covalent semiconductor, by up to several tenths of an eV in an oxide, and by 1 to 4 eV where molecular ions or separate groups, such as NO₂⁻ or VO₄³⁻, hold them."], "caution": "Some of these results are doubtful; see the notes after them.", "structure": {"cell": {"a": 6.202, "c": 10.073}, "sites": [["Ba", "2b", "1/3", "2/3", 0], ["Zn", "6c", 0.1728, 0.8272, 0.3207], ["Sc", "2b", "1/3", "2/3", 0.6404], ["Ga", "2a", 0, 0, 0.0717], ["O", "2a", 0, 0, 0.2556], ["O", "6c", 0.1643, 0.8357, 0.5156], ["O", "6c", 0.4916, 0.5084, 0.757]], "relaxed_in": "r²SCAN", "starting_structure": "a calculated one from the Materials Project"}, "values": {"band_gap_eV": 4.9, "gap_type": "direct, or nearly so", "valence_top_at": "Γ", "conduction_bottom_at": "Γ", "least_direct_gap_eV": 4.9, "numerical_error_eV": 0.25, "quasiparticle_weight_at_valence_top": 0.77, "quasiparticle_weight_at_conduction_bottom": 0.83, "gap_between_the_same_states_in_r²SCAN_eV": 3.01, "gap_between_the_same_states_with_bare_exchange_eV": 13.1, "band_gap_with_spin_orbit_eV": 4.89, "least_direct_gap_with_spin_orbit_eV": 4.89}, "ground_state": {"method": "r²SCAN", "program": "dft", "energy_above_hull_meV_per_atom": 0, "band_gap_eV": 2.99, "magnetic_order": "none"}, "notes_on_the_results": {"notes": ["Other k-points, in another valley or along a flat band, lie so near an edge in energy that whether the gap is direct is too close to tell. Taken at face value, the valence band is 0.02 eV lower at A than at Γ.", "On 18 k-points, with the screening and the empty bands cut off at 100 eV, G₀W₀'s gap is an unconverged 4.46 eV between the two states that form the edges with the basis correction, but before the bands mix. Extrapolating the mesh, from 8 and 18 points, changes that by +0.01 eV. The DFT code's own correction for the incomplete basis, taken from two further runs on that finer mesh, one without it and one with it and with the program's own choice of bands and screening cutoff, changes it by +0.52 eV. The self-energy's off-diagonal terms, which let the bands mix, are from one more run on that mesh, and change the gap by −0.10 eV. The numerical error is about ±0.25 eV, mostly from the basis. The basis's share of that error isn't measured for this crystal, but is taken as 40% of the correction, and at least 0.25 eV. That of the mixing isn't estimated, and is left out.", "Where r²SCAN mixes Zn's filled 3d levels into the valence top, the off-diagonal terms can undo part of that and raise the top, though no second code has checked by how much.", "The weights Z, the gaps between the same states and any remark on the bands' order are for the states before they mix.", "The compact d levels of Zn converge very slowly with the basis in GW, so where they form a band edge, the gap rests on the DFT code's correction for that basis, and may be off by a few tenths of an eV. Its accuracy isn't established for Zn, where the error may be larger.", "Spin–orbit coupling changes r²SCAN's gap by under 0.02 eV.", "The quasiparticle equation is linearised, but for the off-diagonal terms' effect, which is the difference between its roots with and without them. The weights Z are from the runs without the basis correction.", "The DFT code gives the quasiparticle levels and their correction for the basis, and our own scripts extrapolate them in k-points and interpolate them onto a denser mesh of k-points."]}, "run_times": {"this_property": ["G₀W₀@r²SCAN quasiparticle energies with their ground state (26 atoms, 2×2×2 k-mesh, 874 bands, 100 eV screening cutoff): 54 s on 4 vCPUs (AMD EPYC).", "G₀W₀@r²SCAN quasiparticle energies with their ground state (26 atoms, 18 k-points, 874 bands, 100 eV screening cutoff): 48 s on 16 vCPUs (AMD EPYC).", "r²SCAN single point with band energies (26 atoms, 48 k-points, bands at 4 k-points): 26 s on 4 vCPUs (Intel Xeon).", "G₀W₀@r²SCAN quasiparticle energies without the basis correction, with their ground state (26 atoms, 18 k-points, 874 bands, 100 eV screening cutoff): 7.3 min on 4 vCPUs (Intel Xeon).", "G₀W₀@r²SCAN quasiparticle energies with the basis correction, with their ground state (26 atoms, 18 k-points, 576 bands, 101 eV screening cutoff): 7.3 min on 4 vCPUs (Intel Xeon).", "G₀W₀@r²SCAN quasiparticle energies with the basis correction and off-diagonal terms, with their ground state (26 atoms, 18 k-points, 576 bands, 101 eV screening cutoff): 4.2 min on 4 vCPUs (Intel Xeon).", "r²SCAN+SOC single point with band energies (26 atoms, 48 k-points, with a search for the band edges over many further k-points): 29 s on 16 vCPUs (AMD EPYC).", "Together these used 1.7 vCPU-hours."]}}